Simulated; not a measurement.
{"series": "Capture at the levels of Cl_C–Ti_Si in 4H-SiC", "what_changes": "the charge", "about": "These values are gathered from the members' own records, and the series may have further members that aren't given here. A pair of members is compared in the methods that have both. The methods disagree on it if two put it in opposite orders, each by more than any stated margin, and it's otherwise too close to tell if one is within that margin. Signs are counted likewise. A percentage is null where the mean size is within the margin. Agreement between methods doesn't show that they're right.", "quantities": [{"quantity": "the level above the valence band, in eV", "methods_and_checks": ["DFT, in supercells of 120 to 224 sites, with the screened hybrid HSE06, r²SCAN with 1/ε∞ of exact exchange (DD-r²SCAN), the middle-range hybrid HISS and plain r²SCAN. Each has its own band edges and its own curves, along the line between the two charges' minima. A small v is a vacancy. HSE06's levels passed their lab check, missing 55 measured ones, mostly in Si, Ge and GaN, by 0.13 eV on average (10% of the gap), while HISS's and r²SCAN's failed it. HSE06's differences within a host missed by 0.14 eV, nearly their own mean size, its only three in oxides were about 0.4 eV too shallow, and no gate oxide or silicon nitride was checked."], "members": [{"member": "(+3/+2)", "note": "It lies on the quasi-cubic site of C and the quasi-cubic site of Si.", "HSE06": 1.59, "DD-r²SCAN": 1.71, "HISS": 1.65, "r²SCAN": 1.31}, {"member": "(+2/+1)", "note": "It lies on the quasi-cubic site of C and the quasi-cubic site of Si. Its own record has further notes.", "HSE06": 2.23, "DD-r²SCAN": 2.33, "HISS": 2.59, "r²SCAN": 1.77}, {"member": "(+1/0)", "note": "It lies on the quasi-cubic site of C and the quasi-cubic site of Si. Its own record has further notes.", "HSE06": 2.68, "DD-r²SCAN": 2.88, "HISS": 3.1, "r²SCAN": 2.26}, {"member": "(0/-1)", "note": "It lies on the quasi-cubic site of C and the quasi-cubic site of Si. Its own record has further notes.", "HSE06": 2.97, "DD-r²SCAN": 3.09, "HISS": 3.29, "r²SCAN": 2.53}], "agreement": {"margin": 0.03, "all methods": {"on_each_member's_sign": {"agree": 4, "disagree": 0}, "on_each_pair's_order": {"agree": 6, "disagree": 0}}, "DD-r²SCAN against HSE06": {"on_each_member's_sign": {"agree": 4, "disagree": 0}, "on_each_pair's_order": {"agree": 6, "disagree": 0}, "mean_difference": 0.135, "mean_absolute_difference_as_percent_of_the_mean_size": 5.7, "mean_absolute_difference_in_changes_between_members_as_percent_of_their_mean_size": 6.5}, "HISS against HSE06": {"on_each_member's_sign": {"agree": 4, "disagree": 0}, "on_each_pair's_order": {"agree": 6, "disagree": 0}, "mean_difference": 0.29, "mean_absolute_difference_as_percent_of_the_mean_size": 12.2, "mean_absolute_difference_in_changes_between_members_as_percent_of_their_mean_size": 24.4}, "r²SCAN against HSE06": {"on_each_member's_sign": {"agree": 4, "disagree": 0}, "on_each_pair's_order": {"agree": 6, "disagree": 0}, "mean_difference": -0.4, "mean_absolute_difference_as_percent_of_the_mean_size": 16.9, "mean_absolute_difference_in_changes_between_members_as_percent_of_their_mean_size": 12.2}}}, {"quantity": "the mean of the two charges' relaxation energies, in eV", "methods_and_checks": ["DFT, in supercells of 120 to 224 sites, with the screened hybrid HSE06, r²SCAN with 1/ε∞ of exact exchange (DD-r²SCAN), the middle-range hybrid HISS and plain r²SCAN. Each has its own band edges and its own curves, along the line between the two charges' minima. A small v is a vacancy. These missed their lab check: 20 in HSE06, mostly in GaN, were too large by 0.17 eV on average (53% of their mean), as an offset and not a factor, though changes within a host were good to 28%."], "members": [{"member": "(+3/+2)", "note": "It lies on the quasi-cubic site of C and the quasi-cubic site of Si.", "HSE06": 0.5, "DD-r²SCAN": 0.5, "r²SCAN": 0.41}, {"member": "(+2/+1)", "note": "It lies on the quasi-cubic site of C and the quasi-cubic site of Si. Its own record has further notes.", "HSE06": 0.47, "r²SCAN": 0.44}, {"member": "(+1/0)", "note": "It lies on the quasi-cubic site of C and the quasi-cubic site of Si. Its own record has further notes.", "HSE06": 0.37, "DD-r²SCAN": 0.43, "HISS": 0.48, "r²SCAN": 0.3}, {"member": "(0/-1)", "note": "It lies on the quasi-cubic site of C and the quasi-cubic site of Si. Its own record has further notes.", "HSE06": 0.33, "DD-r²SCAN": 0.34, "HISS": 0.39, "r²SCAN": 0.27}]}, {"quantity": "the classical barrier to capturing an electron, in eV, where the level is in the gap and the curves give one under 2.5", "methods_and_checks": ["DFT, in supercells of 120 to 224 sites, with the screened hybrid HSE06, r²SCAN with 1/ε∞ of exact exchange (DD-r²SCAN), the middle-range hybrid HISS and plain r²SCAN. Each has its own band edges and its own curves, along the line between the two charges' minima. A small v is a vacancy. These missed their lab check: half of 16 in HSE06 were 0.12 to 2.3 eV where the measured activation energy is under 0.09, so a high one doesn't show that the real capture is slow."], "members": [{"member": "(+3/+2)", "note": "It lies on the quasi-cubic site of C and the quasi-cubic site of Si. HSE06's, DD-r²SCAN's, HISS's and r²SCAN's rest on an extended curve."}, {"member": "(+2/+1)", "note": "It lies on the quasi-cubic site of C and the quasi-cubic site of Si. Its own record has further notes. HSE06's is not found, as the level stops moving. In HSE06 the carrier moves to other atoms on the way to the conduction band, and the curves follow it."}, {"member": "(+1/0)", "note": "It lies on the quasi-cubic site of C and the quasi-cubic site of Si. Its own record has further notes. DD-r²SCAN's rests on an extended curve.", "HSE06": 0.07, "HISS": 0.08, "r²SCAN": 0.06}, {"member": "(0/-1)", "note": "It lies on the quasi-cubic site of C and the quasi-cubic site of Si. Its own record has further notes. DD-r²SCAN's rests on an extended curve.", "HSE06": 0.02, "DD-r²SCAN": 0.01, "HISS": 0.0, "r²SCAN": 0.03}]}, {"quantity": "the classical barrier to capturing a hole, in eV, where the level is in the gap and the curves give one under 2.5", "methods_and_checks": ["DFT, in supercells of 120 to 224 sites, with the screened hybrid HSE06, r²SCAN with 1/ε∞ of exact exchange (DD-r²SCAN), the middle-range hybrid HISS and plain r²SCAN. Each has its own band edges and its own curves, along the line between the two charges' minima. A small v is a vacancy. These missed their lab check: half of 16 in HSE06 were 0.12 to 2.3 eV where the measured activation energy is under 0.09, so a high one doesn't show that the real capture is slow."], "members": [{"member": "(+3/+2)", "note": "It lies on the quasi-cubic site of C and the quasi-cubic site of Si."}, {"member": "(+2/+1)", "note": "It lies on the quasi-cubic site of C and the quasi-cubic site of Si. Its own record has further notes. HSE06's, DD-r²SCAN's and HISS's rest on an extended curve."}, {"member": "(+1/0)", "note": "It lies on the quasi-cubic site of C and the quasi-cubic site of Si. Its own record has further notes. HSE06's, DD-r²SCAN's and r²SCAN's rest on an extended curve."}, {"member": "(0/-1)", "note": "It lies on the quasi-cubic site of C and the quasi-cubic site of Si. Its own record has further notes. HSE06's is over 2.5."}]}]}